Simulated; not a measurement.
{"material": "amorphous SiO₂/largely crystalline HfO₂ with an oxide layer of 75% Ce and 25% Gd", "family": "dipole layers between amorphous silica and largely crystalline hafnia", "design": {"dopant": "Ce", "codopant": "Gd", "share": 25}, "added_cations_1e14_per_cm2": {"Ce": 5.44, "Gd": 1.81}, "method": "Learned potentials made this structure. NEP89 quenched the two films, and PET-MAD relaxed them, and then, with every mass set to 25 u, melted the middle of the stack at 5000 K, held it at 3200 K for 4.5 ps, cooled it to 1400 K in 9 ps and then to 100 K, and relaxed it. r²SCAN in VASP at 420 eV (PAW, Γ point, dipole correction) then relaxed it for up to 12 steps, towards 0.12 eV/Å. Atoms tagged 0 stayed where the potentials put them, and those tagged 2 moved as one body. A threshold shift is the vacuum step of a blank, which is the same stack with a layer of HfO₂, less this stack's. The learned potential is poor for open 4f shells, so it melted Y in place of Gd, and only the DFT relaxation tells the two apart. There Gd is trivalent, with its 4f electrons held in the core, so their levels are left out of the gap. Our DFT code has no PAW file of Eu, Gd or Yb with 4f in the core, so VASP calculated these cells. The undoped ones are our DFT code's.", "check_against_measurements": "This method missed its check: for six elements, differences between mean shifts were 0.32 V off, where 0.25 was allowed and predicting no change gives 0.44. That supports a large change's direction, and not its size. The other quantities are unchecked. No measured shift was compared for Ce. Measured with Gd alone, in other stacks: about −0.35 V from a cap of unknown dose, though +0.11 V without the gate's silicon overlayer (Caraveo-Frescas et al., Applied Physics Letters, 2012).", "limits": "There is no silicon channel, gate metal or fixed charge, and the layer was put at the interface by hand. The potentials have no explicit long-range electrostatics. PET-MAD's energies favour large dipoles more than r²SCAN's do, so it probably exaggerates differences between layers. The slab's free faces can set its gap. The melt's height is fixed by an assumed volume for each oxide, which the added thickness mostly repeats.", "note": "This is one small glass. Its step scatters from glass to glass by 0.6 to 1.2 V, depending on the layer, so only the mean of many is a prediction. A state's shares are of its weight inside VASP's PAW spheres, and another division would give other shares.", "zero_of_the_shifts": "The blank only adds HfO₂ to HfO₂, which should shift nothing, yet its vacuum step lies 0.26 ± 0.05 V from that of the stack with no layer, for an unknown cause. So the zero of these shifts is unsure by about that much, and those from the blank were mostly more negative than the measured ones.", "threshold_shift_of_all_cells_V": {"mean": -0.508, "standard_error": 0.065, "cells": 121, "mean_from_the_stack_with_no_layer": -0.233}, "r2SCAN": {"vacuum_step_hafnia_less_silica_eV": -1.176, "slab_gap_eV": 1.653, "highest_filled_state_shares": {"O": 0.82, "Si": 0.0, "Hf": 0.02, "Ce": 0.16, "Gd": 0.0}, "lowest_empty_state_shares": {"O": 0.02, "Si": 0.0, "Hf": 0.01, "Ce": 0.97, "Gd": 0.0}, "threshold_shift_V": -0.412, "largest_force_left_eV_per_angstrom": 0.111, "dopants": {"Ce": {"effective_coordination_number": 5.85, "oxygen_bond_angstrom": 2.268, "share_of_its_oxygens_on_Si": 0.21, "share_of_its_oxygens_on_Hf": 0.71}, "Gd": {"effective_coordination_number": 4.81, "oxygen_bond_angstrom": 2.291, "share_of_its_oxygens_on_Si": 0.22, "share_of_its_oxygens_on_Hf": 0.56}}, "Si_O_Si_bridges": 43, "oxygens_on_one_Si": 10, "O_O_bonds": 0}, "structure_from_the_learned_potentials": {"cell_angstrom": [10.5, 10.5, 29.0], "elements": "O Si O O Si O O O O O O O Si Si O O Si Si O O Si O O O O O O Si Si O Si Si O Si Si Si O Si O O O Si Si O O O O O Si Si O O Si Si O O O O O O Si O O O O Si O O O O Si O O O O Hf O O Hf O O O O O O O Hf O O O O O O Hf O O O O Hf O O O Hf Hf O O Hf Hf O O O O O O O O Hf O Hf O Hf Hf O Hf O Hf O Hf O Hf Hf O Hf O O Hf O Hf Hf O O Hf O Hf O O O O Ce O Gd O Ce O Gd O Ce O O O O Ce Ce O Ce O O", "tags": "11101010001001110000010010011111101100010101111100010010000101001011001012222211221111222121212211221211112221111112122212222121211121212221121111111111111111111111111", "positions_angstrom": [[1.573, 2.225, 11.004], [1.439, 6.448, 10.485], [10.348, 6.236, 10.473], [10.174, 3.996, 5.064], [5.459, 0.962, 11.505], [6.128, 1.006, 5.542], [5.466, 1.219, 9.91], [4.032, 7.667, 8.165], [0.287, 7.834, 7.38], [8.171, 8.088, 7.729], [5.534, 9.922, 12.011], [9.475, 1.37, 5.455], [5.433, 10.312, 6.436], [3.641, 4.555, 9.371], [9.714, 8.797, 9.736], [8.551, 10.184, 11.649], [9.619, 8.668, 8.129], [2.504, 10.096, 6.698], [2.319, 4.42, 5.442], [2.261, 8.677, 5.895], [0.765, 8.012, 5.835], [6.981, 7.006, 9.806], [1.303, 0.606, 6.325], [10.314, 9.224, 5.224], [5.308, 7.212, 11.82], [5.412, 8.695, 6.118], [7.575, 3.194, 5.366], [6.875, 4.987, 13.46], [4.534, 8.645, 11.968], [4.964, 5.402, 9.86], [6.001, 6.21, 10.793], [8.228, 1.173, 11.13], [10.235, 3.767, 9.54], [4.936, 7.294, 6.861], [3.05, 2.714, 11.546], [0.181, 3.061, 10.931], [6.409, 2.52, 7.668], [6.594, 1.3, 8.729], [6.242, 6.45, 7.308], [3.8, 3.197, 10.197], [8.523, 5.543, 8.288], [9.471, 8.862, 11.34], [10.264, 0.127, 6.109], [7.996, 1.246, 9.51], [8.357, 0.776, 14.731], [3.824, 8.381, 13.394], [5.419, 4.367, 13.731], [7.015, 5.329, 11.789], [9.132, 2.937, 5.772], [0.816, 5.0, 5.696], [6.099, 10.469, 7.919], [1.774, 7.69, 9.522], [6.217, 2.586, 6.043], [9.75, 4.507, 8.161], [1.956, 6.729, 11.98], [9.269, 3.171, 7.376], [0.504, 5.069, 7.294], [4.152, 6.164, 5.984], [0.719, 6.55, 5.132], [3.744, 8.919, 10.561], [3.755, 4.588, 6.215], [2.264, 5.205, 9.868], [2.544, 9.824, 8.29], [3.454, 4.271, 7.779], [0.306, 9.146, 12.24], [7.463, 6.754, 8.301], [8.684, 7.621, 11.985], [9.512, 2.06, 11.433], [3.888, 0.28, 6.295], [4.923, 3.544, 5.716], [3.058, 8.545, 9.145], [9.679, 10.195, 7.572], [6.89, 1.648, 11.947], [2.725, 2.723, 21.916], [10.499, 2.715, 22.111], [4.129, 7.965, 22.406], [2.757, 0.966, 23.867], [8.009, 0.967, 23.868], [9.294, 5.731, 12.112], [3.575, 6.316, 18.289], [10.493, 6.212, 22.115], [8.003, 4.466, 23.882], [3.596, 4.426, 20.208], [8.828, 4.447, 20.05], [4.683, 4.716, 16.364], [6.099, 5.866, 19.092], [9.376, 4.462, 22.407], [2.753, 4.464, 23.877], [0.318, 0.96, 23.926], [2.327, 0.254, 17.799], [2.716, 6.209, 21.919], [6.916, 8.209, 19.226], [7.966, 6.209, 21.921], [10.094, 4.447, 18.196], [7.976, 2.725, 21.921], [10.5, 9.71, 22.107], [1.854, 10.175, 14.518], [3.967, 7.98, 20.321], [1.467, 2.714, 23.499], [8.006, 7.963, 23.872], [1.528, 8.319, 19.452], [5.564, 7.969, 23.936], [7.982, 6.406, 19.663], [4.756, 3.118, 15.227], [2.658, 2.882, 15.336], [0.965, 2.956, 18.657], [4.129, 4.466, 22.406], [6.718, 2.718, 23.503], [5.246, 9.714, 22.114], [8.812, 6.139, 17.869], [9.176, 1.004, 20.299], [10.264, 6.146, 13.791], [9.173, 7.909, 20.346], [1.464, 0.821, 20.148], [6.135, 3.16, 18.952], [0.314, 7.963, 23.931], [7.838, 2.551, 19.742], [5.569, 0.966, 23.929], [9.381, 7.961, 22.403], [5.562, 4.466, 23.935], [5.135, 7.705, 18.431], [4.135, 0.968, 22.402], [2.754, 7.962, 23.874], [6.713, 6.215, 23.506], [5.25, 2.718, 22.114], [2.555, 2.556, 19.831], [5.242, 6.217, 22.12], [2.819, 9.78, 19.72], [2.724, 9.713, 21.918], [2.328, 6.566, 19.842], [8.182, 9.647, 19.768], [3.676, 2.77, 18.13], [1.466, 9.71, 23.499], [4.487, 9.613, 18.434], [7.976, 9.713, 21.919], [4.701, 4.546, 18.425], [0.312, 4.461, 23.933], [9.386, 0.962, 22.401], [6.716, 9.714, 23.501], [4.008, 1.077, 20.218], [6.877, 0.698, 19.323], [1.462, 6.21, 23.503], [0.832, 5.513, 19.246], [2.388, 0.946, 15.922], [8.902, 2.67, 18.012], [9.266, 9.765, 18.162], [6.593, 2.745, 15.937], [8.262, 4.195, 13.59], [5.182, 1.12, 18.069], [4.097, 1.586, 12.142], [4.716, 6.604, 14.918], [4.447, 1.144, 15.921], [1.264, 4.232, 14.18], [10.097, 8.492, 15.056], [9.02, 6.674, 15.614], [2.483, 6.22, 14.778], [8.676, 2.711, 15.469], [2.833, 3.758, 12.736], [7.02, 6.31, 14.405], [0.302, 1.105, 16.227], [0.209, 4.224, 12.048], [10.157, 0.012, 14.187], [1.579, 7.851, 13.734], [10.102, 4.605, 16.14], [0.107, 0.833, 18.368], [10.475, 2.487, 14.164], [5.433, 7.668, 16.528]]}, "structure_after_r2SCAN": {"cell_angstrom": [10.5, 10.5, 29.0], "elements": "O Si O O Si O O O O O O O Si Si O O Si Si O O Si O O O O O O Si Si O Si Si O Si Si Si O Si O O O Si Si O O O O O Si Si O O Si Si O O O O O O Si O O O O Si O O O O Si O O O O Hf O O Hf O O O O O O O Hf O O O O O O Hf O O O O Hf O O O Hf Hf O O Hf Hf O O O O O O O O Hf O Hf O Hf Hf O Hf O Hf O Hf O Hf Hf O Hf O O Hf O Hf Hf O O Hf O Hf O O O O Ce O Gd O Ce O Gd O Ce O O O O Ce Ce O Ce O O", "tags": "11101010001001110000010010011111101100010101111100010010000101001011001012222211221111222121212211221211112221111112122212222121211121212221121111111111111111111111111", "positions_angstrom": [[1.531, 2.31, 11.086], [1.407, 6.484, 10.504], [10.304, 6.315, 10.451], [10.174, 3.996, 5.064], [5.435, 1.029, 11.488], [6.128, 1.006, 5.542], [5.447, 1.26, 9.89], [4.032, 7.667, 8.165], [0.287, 7.834, 7.38], [8.171, 8.088, 7.729], [5.566, 9.988, 11.984], [9.475, 1.37, 5.455], [5.433, 10.312, 6.436], [3.589, 4.584, 9.375], [9.696, 8.854, 9.729], [8.527, 10.287, 11.658], [9.619, 8.668, 8.129], [2.504, 10.096, 6.698], [2.319, 4.42, 5.442], [2.261, 8.677, 5.895], [0.765, 8.012, 5.835], [6.938, 7.053, 9.781], [1.303, 0.606, 6.325], [10.314, 9.224, 5.224], [5.271, 7.291, 11.817], [5.412, 8.695, 6.118], [7.575, 3.194, 5.366], [6.787, 5.157, 13.406], [4.526, 8.746, 11.933], [4.891, 5.469, 9.86], [5.937, 6.286, 10.764], [8.195, 1.268, 11.13], [10.207, 3.8, 9.561], [4.936, 7.294, 6.861], [3.025, 2.774, 11.611], [0.148, 3.151, 10.975], [6.409, 2.52, 7.668], [6.594, 1.3, 8.729], [6.242, 6.45, 7.308], [3.761, 3.257, 10.25], [8.523, 5.543, 8.288], [9.438, 8.968, 11.317], [10.264, 0.127, 6.109], [7.996, 1.293, 9.511], [8.249, 1.068, 14.703], [3.748, 8.563, 13.334], [5.361, 4.488, 13.653], [6.974, 5.414, 11.738], [9.132, 2.937, 5.772], [0.816, 5.0, 5.696], [6.099, 10.469, 7.919], [1.778, 7.718, 9.543], [6.217, 2.586, 6.043], [9.75, 4.507, 8.161], [1.9, 6.754, 12.009], [9.269, 3.171, 7.376], [0.504, 5.069, 7.294], [4.152, 6.164, 5.984], [0.719, 6.55, 5.132], [3.761, 8.991, 10.524], [3.755, 4.588, 6.215], [2.202, 5.226, 9.862], [2.544, 9.824, 8.29], [3.454, 4.271, 7.779], [0.286, 9.277, 12.18], [7.463, 6.754, 8.301], [8.631, 7.733, 11.952], [9.473, 2.151, 11.482], [3.888, 0.28, 6.295], [4.923, 3.544, 5.716], [3.061, 8.556, 9.137], [9.679, 10.195, 7.572], [6.85, 1.757, 11.919], [2.627, 3.226, 21.766], [10.401, 3.218, 21.961], [4.031, 8.468, 22.256], [2.659, 1.469, 23.717], [7.911, 1.47, 23.717], [9.235, 5.858, 12.069], [3.523, 6.795, 18.134], [10.395, 6.715, 21.965], [7.905, 4.969, 23.732], [3.518, 4.916, 20.059], [8.768, 4.929, 19.947], [4.619, 5.084, 16.253], [6.024, 6.347, 18.956], [9.278, 4.965, 22.256], [2.655, 4.967, 23.727], [0.22, 1.463, 23.776], [2.23, 0.647, 17.704], [2.618, 6.712, 21.769], [6.818, 8.676, 19.135], [7.868, 6.712, 21.771], [10.015, 4.887, 18.12], [7.878, 3.228, 21.771], [10.402, 10.213, 21.957], [1.732, 10.44, 14.427], [3.899, 8.464, 20.176], [1.369, 3.217, 23.348], [7.908, 8.466, 23.722], [1.473, 8.801, 19.332], [5.466, 8.472, 23.786], [7.891, 6.893, 19.546], [4.575, 3.424, 15.18], [2.494, 3.207, 15.418], [0.893, 3.411, 18.537], [4.031, 4.969, 22.256], [6.62, 3.221, 23.353], [5.148, 10.217, 21.964], [8.727, 6.554, 17.771], [9.088, 1.485, 20.175], [10.189, 6.347, 13.718], [9.075, 8.411, 20.205], [1.415, 1.311, 20.025], [6.074, 3.659, 18.837], [0.216, 8.466, 23.781], [7.743, 3.034, 19.647], [5.471, 1.469, 23.779], [9.283, 8.464, 22.253], [5.464, 4.969, 23.785], [5.069, 8.178, 18.302], [4.037, 1.471, 22.252], [2.656, 8.466, 23.724], [6.615, 6.718, 23.356], [5.152, 3.222, 21.963], [2.498, 3.031, 19.687], [5.144, 6.72, 21.97], [2.766, 10.257, 19.587], [2.626, 10.216, 21.768], [2.27, 7.05, 19.686], [8.053, 10.129, 19.652], [3.642, 3.22, 18.0], [1.368, 10.213, 23.348], [4.43, 10.082, 18.283], [7.878, 10.216, 21.769], [4.642, 5.018, 18.307], [0.214, 4.964, 23.782], [9.288, 1.465, 22.251], [6.618, 10.218, 23.35], [3.938, 1.555, 20.082], [6.775, 1.207, 19.275], [1.364, 6.713, 23.352], [0.797, 5.991, 19.062], [2.26, 1.232, 15.826], [8.807, 3.119, 17.926], [9.068, 10.29, 18.018], [6.376, 2.983, 15.986], [8.197, 4.42, 13.618], [5.156, 1.589, 17.912], [4.055, 1.595, 12.124], [4.648, 6.936, 14.867], [4.286, 1.442, 15.797], [1.169, 4.514, 14.187], [10.012, 8.756, 14.921], [8.868, 6.975, 15.503], [2.35, 6.459, 14.792], [8.558, 2.975, 15.489], [2.846, 3.77, 12.851], [6.894, 6.52, 14.294], [0.192, 1.391, 16.131], [0.154, 4.351, 12.051], [10.056, 0.31, 14.104], [1.48, 8.083, 13.674], [9.984, 4.925, 16.072], [0.017, 1.274, 18.295], [10.35, 2.759, 14.165], [5.454, 8.088, 16.413]]}, "run_times": ["melt and quench of 2 cells with the learned potential PET-MAD, 64 runs (167 atoms): 2,707 to 6,148 s each on 4 vCPUs (AMD EPYC, Intel Xeon).", "r²SCAN relaxation in VASP, 127 runs (167 atoms): 1,610 to 22,745 s each on 16 vCPUs (AMD EPYC, Intel Xeon).", "HSE06 single point in VASP, 4 runs (167 atoms): 1,684 to 2,945 s each on 16 vCPUs (AMD EPYC, Intel Xeon).", "r²SCAN relaxation in VASP, with no result as it passed its time limit: 24,004 s on 16 vCPUs (Intel Xeon)."]}